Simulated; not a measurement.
{"reaction": "Ga(allyl)3 → Ga(allyl)2 + allyl", "what": "Loss of allyl from tris(allyl)gallium as a radical, in the gas", "ligands": {"allyl": "allyl"}, "about": "Each species is calculated as one uncharged molecule in vacuum, in its lowest form found, whatever its form in a real solid, liquid or vapour. Molecules are chosen to fill series, and some have never been made.", "series": ["Loss of allyl from M(allyl)3 as a radical, in the gas", "Loss of X from GaX3 as a radical, in the gas", "Loss of allyl from Ga(allyl)Z2 as a radical, in the gas"], "method": {"program": "The DFT code, in Gaussian basis sets, with all electrons and scalar relativity (X2C).", "structures": "Shapes, conformers and spins were searched with the learned potential OrbMol-v2. The lowest few of each spin were then relaxed in PBE0-D3(BJ), which also gave the harmonic vibrations. That used x2c-TZVPPall on C and H, and the energies' basis on other atoms.", "energies": "Single points on those structures, each with a search for lower electronic states, in x2c-TZVPPall (quadruple zeta from K on) with added diffuse functions, and with no counterpoise correction. Open shells are unrestricted, and so is a singlet where that lowers it. Each species has the spin that is lowest in ωB97M-V, which is the main method. ωB97M(2) is a double hybrid.", "CCSD(T)": "On restricted Hartree–Fock orbitals, in x2c-TZVPPall, plus MP2's change on going to x2c-QZVPPall with added diffuse functions. Hf to Hg instead have cc-pwCVTZ-PP and cc-pwCVQZ-PP, with core potentials. The valence is correlated, with any shells just under it, and the rest is frozen. It isn't extrapolated to a complete basis. Where CCSD(T)'s reference wasn't Hartree–Fock's lowest determinant, both runs of MP2 kept that reference, by maximum overlap. ", "thermal_terms": "An ideal gas at 1 bar, of rigid rotors with PBE0-D3(BJ)'s unscaled harmonic vibrations. The entropy of modes under about 100 cm⁻¹ is damped by Grimme's formula. Only one conformer counts, so entropies and free energies of floppy molecules are rough. All the methods share these terms, and the spin–orbit shift.", "charges_and_bond_orders": "Intrinsic charges and spin populations come from the DFT code's own form of intrinsic atomic orbitals, and bond orders are Wiberg–Mayer indices in similar orbitals.", "spin_orbit_coupling": "Only degenerate radicals' first-order lowering is counted, from their PBE0 orbitals, or for a free atom from the DFT code's built-in PBE atom."}, "check_against_measurements": "This reaction counts as unchecked, as the check had too few cases like it. On 36 measured main-group bond enthalpies (nearly all to H, halogens or alkyls, and none of them to Ga or In), ωB97M-V is off by a mean of 10 kJ/mol (3.1%), and passes the marks that were set beforehand.", "check_of_the_search": "Of 139 random reactions that were searched again, with 2.5 times the effort and other random starts, 0 of 263 species and 2 of 32 saddles came out over 4 kJ/mol lower. The largest fall in a barrier was 41 kJ/mol (13%). The reaction enthalpies moved by a mean of 0.1 kJ/mol (0.04%). That leaves out 1 whose repeat hadn't ended.", "doubts": ["Some of these results are doubtful; see the notes after them."], "products_less_reactants": {"enthalpy_at_298_K_kJ_per_mol": {"ωB97M-V": 239.7, "PBE0-D3(BJ)": 224.0, "r²SCAN-D4": 205.8, "ωB97M(2)": 248.3, "CCSD(T)": 246.2}, "agreement": "The 5 values agree on its sign. They span 43 kJ/mol, or 18% of ωB97M-V's.", "its_parts_kJ_per_mol": {"ωB97M-V electronic energy": 251.5, "spin–orbit shift": 0.0, "PBE0-D3(BJ) zero-point energy": -13.0, "heating to 298 K": 1.2}, "PBE0-D3(BJ)_entropy_at_298_K_J_per_mol_K": 175, "ωB97M-V_Gibbs_energy_at_1_bar_kJ_per_mol": {"298 K": 188, "500 K": 150, "700 K": 114}, "D3(BJ)_dispersion's_part_of_PBE0's_value_kJ_per_mol": 11.8}, "the_broken_bond_in_PBE0-D3(BJ)": {"ligand": "allyl", "binds": "by 1 of its 3 possible donor atoms", "distances_Å": {"Ga–C": [1.985, 2.909, 3.869]}, "sum_of_those_bonds'_orders": 0.86, "relaxed_force_constant_N_per_m": 201, "ligand's_intrinsic_charge_e": -0.3, "ligand's_Bader_charge_e": -0.42, "electronic_energy_to_part_the_unrelaxed_fragments_kJ_per_mol": 309, "their_relaxation_afterwards_kJ_per_mol": {"the rest": -12, "the ligand": -62}}, "ceilings_on_the_rate": {"method": "A rough ceiling, as no path was searched: the equilibrium constant, times the rate at which the two products would rejoin if every collision of hard spheres 5 Å across did so, and at most kT/h. A barrier to rejoining, a change of spin or the need to line up makes the real rate lower, perhaps by powers of ten. It's the forward rate alone, in the high-pressure limit, so a small molecule at a reactor's pressure can be far slower, and a surface far faster. The rates aren't checked against measurements, and an error of 10 kJ/mol changes one 8-fold at 300 °C. The methods share their entropies, whose error can be tenfold too, and isn't in the spread.", "200 °C": {"log10_of_the_rate_per_s": {"ωB97M-V": -7.3, "PBE0-D3(BJ)": -5.6, "r²SCAN-D4": -3.6, "ωB97M(2)": -8.3, "CCSD(T)": -8.1}, "spread_across_methods_in_powers_of_ten": 4.7, "in_ωB97M-V": {"set_by": "the products' parting", "ΔH_kJ_per_mol": 239, "log10_of_the_prefactor_of_exp(−ΔH/RT)_per_s": 19.0}}, "300 °C": {"log10_of_the_rate_per_s": {"ωB97M-V": -2.7, "PBE0-D3(BJ)": -1.3, "r²SCAN-D4": 0.4, "ωB97M(2)": -3.5, "CCSD(T)": -3.3}, "spread_across_methods_in_powers_of_ten": 3.9, "in_ωB97M-V": {"set_by": "the products' parting", "ΔH_kJ_per_mol": 238, "log10_of_the_prefactor_of_exp(−ΔH/RT)_per_s": 19.0}}, "400 °C": {"log10_of_the_rate_per_s": {"ωB97M-V": 0.6, "PBE0-D3(BJ)": 1.8, "r²SCAN-D4": 3.2, "ωB97M(2)": -0.1, "CCSD(T)": 0.0}, "spread_across_methods_in_powers_of_ten": 3.3, "in_ωB97M-V": {"set_by": "the products' parting", "ΔH_kJ_per_mol": 237, "log10_of_the_prefactor_of_exp(−ΔH/RT)_per_s": 18.9}}}, "species": [{"species": "Ga(allyl)3", "name": "tris(allyl)gallium", "formula": "C9H15Ga", "spin": "singlet", "starts_relaxed": {"by the learned potential": 48, "by DFT, until clearly higher": 6}, "in_PBE0-D3(BJ)": {"bonds_to_the_centre": [{"ligand": "allyl", "count": 1, "binds": "by 1 of its 3 possible donor atoms", "distances_Å": {"Ga–C": [1.983, 2.729, 3.521]}, "sum_of_those_bonds'_orders": 0.91, "relaxed_force_constant_N_per_m": 208, "ligand's_intrinsic_charge_e": -0.31}, {"ligand": "allyl", "count": 1, "binds": "by 1 of its 3 possible donor atoms", "distances_Å": {"Ga–C": [1.981, 2.536, 3.075]}, "sum_of_those_bonds'_orders": 1.0, "relaxed_force_constant_N_per_m": 204, "ligand's_intrinsic_charge_e": -0.28}, {"ligand": "allyl", "count": 1, "binds": "by 1 of its 3 possible donor atoms", "distances_Å": {"Ga–C": [1.985, 2.909, 3.869]}, "sum_of_those_bonds'_orders": 0.86, "relaxed_force_constant_N_per_m": 201, "ligand's_intrinsic_charge_e": -0.3}], "angles_degrees": {"allyl–Ga–allyl": [119, 120, 121]}, "centre's_charge_e": {"intrinsic": 0.88, "Bader": 1.29}, "dipole_moment_D": 0.7, "highest_filled_level_eV": -6.33, "orbital_gap_eV": 5.67, "zero_point_energy_kJ_per_mol": 550.5, "entropy_at_298_K_J_per_mol_K": 497, "strongest_harmonic_infrared_bands_[cm⁻¹,km/mol]": [[534, 66], [915, 104], [950, 44], [1033, 50], [1690, 48]], "atoms_Å": "Ga 0.000 0.000 0.000; C -1.731 -0.062 0.966; C -1.470 -1.034 2.054; C -1.040 -0.742 3.281; H -1.965 0.931 1.352; H -2.532 -0.391 0.303; H -1.590 -2.084 1.793; H -0.902 0.285 3.604; H -0.829 -1.519 4.004; C 0.456 -1.350 -1.376; C -0.368 -0.684 -2.415; C -0.048 0.454 -3.041; H 1.523 -1.310 -1.589; H 0.143 -2.368 -1.164; H -1.353 -1.108 -2.596; H -0.731 0.919 -3.741; H 0.918 0.926 -2.895; C 3.043 2.005 -1.299; C 2.588 1.302 -0.266; C 1.275 1.470 0.392; H 2.465 2.816 -1.730; H 4.010 1.799 -1.740; H 3.218 0.505 0.126; H 1.371 1.470 1.482; H 0.794 2.409 0.106"}}, {"species": "Ga(allyl)2", "name": "bis(allyl)gallium", "formula": "C6H10Ga", "spin": "doublet", "⟨S²⟩_in_ωB97M-V": 0.76, "starts_relaxed": {"by the learned potential": 40, "by DFT, until clearly higher": 5}, "in_PBE0-D3(BJ)": {"bonds_to_the_centre": [{"ligand": "allyl", "count": 2, "binds": "by 1 of its 3 possible donor atoms", "distances_Å": {"Ga–C": [2.038, 2.758, 3.501]}, "sum_of_those_bonds'_orders": 0.96, "relaxed_force_constant_N_per_m": 142, "ligand's_intrinsic_charge_e": -0.27}], "angles_degrees": {"allyl–Ga–allyl": [117]}, "centre's_charge_e": {"intrinsic": 0.54, "Bader": 0.78}, "centre's_intrinsic_spin_population": 0.64, "dipole_moment_D": 0.05, "highest_filled_level_eV": -5.0, "orbital_gap_eV": 2.49, "zero_point_energy_kJ_per_mol": 363.7, "entropy_at_298_K_J_per_mol_K": 414, "strongest_harmonic_infrared_bands_[cm⁻¹,km/mol]": [[472, 44], [691, 33], [900, 78], [1035, 43], [1663, 77]], "atoms_Å": "Ga 0.000 0.000 0.000; C -0.550 0.345 1.932; C 0.668 0.930 2.509; C 0.985 2.229 2.513; H -1.401 1.023 1.920; H -0.835 -0.610 2.375; H 1.395 0.227 2.908; H 1.925 2.578 2.921; H 0.302 2.981 2.130; C 1.285 -3.229 0.415; C 1.778 -2.007 0.645; C 1.804 -0.896 -0.316; H 0.911 -3.514 -0.563; H 1.262 -3.982 1.192; H 2.136 -1.782 1.647; H 1.839 -1.214 -1.356; H 2.583 -0.160 -0.120"}}, {"species": "allyl", "name": "allyl radical", "formula": "C3H5", "smiles": "[CH2]C=C", "spin": "doublet", "⟨S²⟩_in_ωB97M-V": 0.783}], "notes_on_the_results": {"doubts": ["The DFT code warned of allyl in CCSD(T) (reference not lowest), so that method's value is less sure."]}, "run_times": ["search over shapes, conformers and spins, with the learned potential OrbMol-v2, 3 runs (8 to 25 atoms): 24 to 291 s each on 4 vCPUs (AMD EPYC).", "PBE0-D3(BJ) relaxations and vibrations, in the DFT code, 2 runs (17 to 25 atoms): 524 to 1,055 s each on 8 vCPUs (AMD EPYC).", "single points in four functionals, with PBE0's charges and bond orders, in the DFT code, 2 runs (17 to 25 atoms): 109 to 171 s each on 8 vCPUs (AMD EPYC).", "PBE0-D3(BJ) relaxations and vibrations, in the DFT code (8 atoms): 36 s on 4 vCPUs (AMD EPYC).", "single points in four functionals, with PBE0's charges and bond orders, in the DFT code (8 atoms): 14 s on 4 vCPUs (AMD EPYC).", "CCSD(T) in a triple-zeta basis, and MP2 in a quadruple-zeta one, in the DFT code (25 atoms): 25 s on one H200.", "CCSD(T) in a triple-zeta basis, and MP2 in a quadruple-zeta one, in the DFT code, in which at least one calculation stopped for want of memory (17 atoms): 194 s on 16 vCPUs (AMD EPYC).", "CCSD(T) in a triple-zeta basis, and MP2 in a quadruple-zeta one, in the DFT code (17 atoms): 756 s on 32 vCPUs (AMD EPYC).", "CCSD(T) in a triple-zeta basis, and MP2 in a quadruple-zeta one, in the DFT code, 2 runs (8 atoms): 27 to 34 s each on 8 vCPUs (AMD EPYC).", "PBE0-D3(BJ) single points of the two unrelaxed fragments, in the DFT code (17 atoms): 12 s on 8 vCPUs (AMD EPYC)."]}